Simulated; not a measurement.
{"reaction": "[Sb(OH)₃] + C₆H₆O₂ ⇌ [Sb(C₆H₄O₂)(OH)(H₂O)] + H₂O", "what": "Exchange of hydroxide, oxide or water for C₆H₆O₂, to give Sb(III) with 1 × catecholate, at a net charge of 0", "ligand": {"name": "catecholate", "as_a_neutral_molecule": "C₆H₆O₂", "SMILES_without_its_movable_protons,_and_with_its_donors_numbered": "[O-:1]c1ccccc1[O-:2]"}, "about": "An equilibrium in water at 25 °C and infinite dilution, of the sort that decides what wet etches, cleans and polishes dissolve and keep in solution. A complex here has one central atom, and is given in its lowest form found, with whatever number of bound waters that has. Ions and ligands are crossed to fill series, so many of these species would really precipitate, polymerise or react further, or form too slowly to be seen, and none of that is considered.", "series": ["Exchange of hydroxide, oxide or water for C₆H₆O₂, to give M(III) with 1 × catecholate, at a net charge of 0", "Exchange of hydroxide, oxide or water for L, with a charge of 0, to give Sb(III) with 1 × L, at a net charge of 0", "Exchange of hydroxide, oxide or water for C₆H₆O₂, to give Sb(III) with n × catecholate, at a net charge of 0", "Exchange of hydroxide, oxide or water for C₆H₆O₂, to give Sb(III) with 1 × catecholate, at a net charge of q"], "method": {"solvent": "There are two models of the water, both inside a continuum. The fuller one gives each solute 12 explicit outer waters, beyond any that are bound to its centre. The other has no outer waters. The continuum has no hydrogen bonds, and hydrates small or highly charged ions too weakly, so without outer waters a reaction that neutralises charge is often too favourable by many powers of ten.", "structures": "The learned potential OrbMol-v2, with a cheap continuum and corrections from DFT, searched the number of bound waters, the donors, the protons' places, the shape and the conformation. The lowest forms were then relaxed in B3LYP-D4 by PySCF, in C-PCM water with SMD's radii, with def2-SVP on H to F, def2-TZVP on heavier atoms (less the main groups' f functions), and diffuse functions on N, chalcogens and halogens. They were ranked by their free energy in ωB97M-V, the main method, less 8 kJ/mol for each bound water, which is our estimate of its gain from outer waters. The lowest was given outer waters, as were any close second and any likely form with one or two more bound waters, which may last only among outer ones. The lowest of those was then taken, by that method and the potential's vibrations, or by DFT's own where those were in doubt. It's used in every method. The model with no outer waters uses the form from which that cluster was begun, which needn't be its own lowest. Except under its clusters, a species is described below as it is with no outer waters.", "outer_waters": "The learned potential searched about 250 arrangements of the outer waters on that form, and B3LYP-D4 relaxed the whole of the likeliest cluster in which the solute keeps its protons and ligands. Its vibrations are from one-sided differences of DFT's forces, less the potential's estimate of their anharmonic error. A solute X has the chemical potential of X(H₂O)₁₂, less that of (H₂O)₁₂ at a twelfth of the liquid's concentration. One minimum so stands for the liquid's many arrangements. Bound waters may come off as it relaxes, which leaves more than 12 outer ones, and those further ones are subtracted at water's own chemical potential. The solute's conformation isn't searched again among the waters, so it may keep an inner hydrogen bond that they would really open. A free ligand, or an ion with only water's ligands, usually has the mean of two or three independent searches. Any CCSD(T) value with outer waters is ωB97M-V's, plus what CCSD(T) changes in the reaction without them, in which each proton is for this counted as H₃O⁺ less H₂O. There is none if a species has another form among the waters.", "free_energies": "All methods share the terms for nuclear motion: a rigid rotor with B3LYP-D4's unscaled harmonic vibrations, from differences of its forces, with Grimme's free-rotor entropy for modes under about 100 cm⁻¹. Small imaginary wavenumbers, which waters' nearly free turns often give, count as real. The terms include the spin's multiplicity and the symmetry number, which for a complex and its clusters is that of its donors on the nearest ideal polyhedron, halved if it's chiral and its ligand isn't. A linear complex has the whole molecule's, if that is larger. Other forms, conformers and orbital degeneracy aren't counted. Solutes are at 1 mol/L, and water is the pure liquid.", "energies": "Final energies are single points by PySCF, in the def2-TZVPD basis with density fitting, in SMD's continuum of water at 25 °C, with SMD18's radii for Br and I and at least 2 Å for each metal. Elements past Kr have def2's scalar-relativistic core potentials, and there is no other relativity, no spin–orbit coupling and no counterpoise correction. The second continuum is C-PCM, with 1.2 times the van der Waals radii (1.32 Å for H, and at least 2.4 Å for metals) and no surface tensions. The values in a vacuum are on the same structures. There most ions with two or more negative charges don't bind their last electrons, which only the basis holds in. CCSD(T) is a composite estimate of its basis limit in a vacuum, with ωB97M-V's solvation energy added: Hartree–Fock in quadruple zeta, MP2's correlation extrapolated from triple and quadruple zeta (both by PySCF), and Psi4's DLPNO-CCSD(T) less its local MP2 in triple zeta, with its normal cut-offs, but for a tight one on pairs and looser ones on triples. The bases are jun-cc-pV(n+d)Z for H, B to F and Al to Cl, cc-pwCVnZ for the d block, and aug-cc-pwCVnZ less its highest diffuse shell for the heavier p block, with core potentials from Cu on. The d block's outer cores and the heavier p block's d shells are correlated, and other cores are frozen. On 14 small reactions of ours, the local approximation was 0.014 eV (0.6% of their mean size) from canonical CCSD(T) on average, and at most 0.04 eV (3%), and bound every complex a little too weakly.", "water": "With outer waters, a water molecule's chemical potential is the step from (H₂O)₁₂ to (H₂O)₁₃, by the means of about 16 searches of each. Without them, it's that of one molecule in the continuum, at 55.34 mol/L.", "properties": "Charges, spins and Wiberg's bond orders are of ωB97M-V's orbitals in SMD, in intrinsic atomic orbitals that are built on the free atoms' Hartree–Fock orbitals. The frontier levels are that calculation's too, where the lowest empty one is often a diffuse state, and the dipole is about the centre of mass.", "tests": "Of 464 species that were searched again with twice the starts, 13 came out over 14 kJ/mol lower with outer waters, which is 2.5 powers of ten in a constant, and 13 as much higher. The largest fall was 25 kJ/mol. Of 925 searches of outer waters on ions that had several, 1 ended over 25 kJ/mol above their middle one, or the lower of two. Such a stray is left out, but wouldn't be noticed in a complex with a ligand, which nearly always has only one. In 189 reactions with no outer waters, ωB97M-V/def2-QZVPPD was 2.9 kJ/mol from the main method on average (4.2% of their free energies' mean size). In 189 reactions with no outer waters, ωB97M-V by Psi4 was 0.9 kJ/mol from the main method on average (1.3% of their free energies' mean size).", "runs": "The runs below include those on rival forms, whose warnings needn't apply to the forms that are used."}, "results": [{"model": "with 12 outer waters", "equation": "[Sb(OH)₃] + C₆H₆O₂ ⇌ [Sb(C₆H₄O₂)(OH)(H₂O)] + H₂O", "known_error": "We found too few measured constants of this sort to check it. As a rough guide, this is the check of our binding constants. Against 553 binding constants that were measured, or follow from measured constants, ωB97M-V's values with 12 outer waters were 2.5 powers of ten off on average (50% of their mean size), with a mean error of +1.8.", "scatter": "Independent searches of one solute's outer waters scatter by about 6 kJ/mol, which here is a standard deviation of about 1.4 in the value.", "log₁₀ K of exchange": {"ωB97M-V": 2.8, "PBE0-D3(BJ)": 2.4, "r²SCAN-D4": 2.2, "CCSD(T)": 2.8}, "agreement": "The 4 methods agree in sign, and span 0.6, or 21% of ωB97M-V's value. They share the structures and the model of the water, whose errors aren't in that spread."}, {"model": "with no outer waters", "equation": "[Sb(OH)₃] + C₆H₆O₂ ⇌ [Sb(C₆H₄O₂)(OH)(H₂O)] + H₂O", "known_error": "We found too few measured constants of this sort to check it. As a rough guide, this is the check of our binding constants. Against 553 binding constants that were measured, or follow from measured constants, ωB97M-V's values with no outer waters were 9.3 powers of ten off on average (185% of their mean size), with a mean error of +9.3.", "log₁₀ K of exchange": {"ωB97M-V": 1.2, "PBE0-D3(BJ)": 1.4, "r²SCAN-D4": 1.6, "LC-ωPBE-D3(BJ)": 1.2, "CCSD(T)": 1.2}, "agreement": "The 5 methods agree in sign, and span 0.4, or 33% of ωB97M-V's value. They share the structures and the model of the water, whose errors aren't in that spread.", "in_another_continuum": {"ωB97M-V in C-PCM": 2.0}}], "free_energy's_parts_kJ_per_mol": {"ωB97M-V energy in a vacuum": -31.6, "ωB97M-V SMD solvation": 6.5, "B3LYP-D4 nuclear motion, with spin and symmetry": 18.3, "total with no outer waters": -6.8, "ωB97M-V change to the model with outer waters": -9.1, "total with 12 outer waters": -15.9}, "species": [{"species": "[Sb(OH)₃]", "spin": "singlet", "coordination_number": 3, "shape": "trigonal pyramidal", "bonds_to_the_centre": [{"donor": "OH", "B3LYP-D4_lengths_Å": [2.009, 2.013, 2.023], "ωB97M-V_bond_orders": [0.71, 0.71, 0.69]}], "ωB97M-V_charges_e": {"Sb": 1.64, "OH, on average": -0.55}, "most_positive_proton": {"on": "O", "ωB97M-V_charge_e": 0.399, "B3LYP-D4_bond_length_Å": 0.972}, "ωB97M-V_levels_eV": {"highest filled": -9.893, "lowest empty": 0.822}, "ωB97M-V_dipole_D": 8.41, "ωB97M-V_SMD_solvation_energy_kJ_per_mol": -112.7, "CCSD_T1_diagnostic": 0.017, "B3LYP-D4_zero_point_energy_kJ_per_mol": 98.9, "B3LYP-D4_symmetric_stretch_of_the_bonds_to_the_centre_cm⁻¹": 568, "symmetry_number": 3, "searched": {"relaxations by the learned potential": 264, "constitutions ranked by DFT": 8, "forms that DFT began to relax": 7}, "other_forms": [{"form": "[Sb(OH)₃(H₂O)]", "spin": "singlet", "shape": "seesaw", "donors": {"OH": 3, "H₂O": 1}, "free_energy_above_it_with_no_outer_waters_kJ_per_mol": {"ωB97M-V": 10.8, "PBE0-D3(BJ)": 11.5, "r²SCAN-D4": 9.5, "LC-ωPBE-D3(BJ)": 12.9}}], "forms_compared_with_outer_waters": {"about": "Each is from its own search, and as DFT left it. Their free energies are by ωB97M-V and the learned potential's vibrations, and are unsure by about 10 kJ/mol. ", "forms": [{"form": "[Sb(OH)₃]", "spin": "singlet", "shape": "trigonal pyramidal", "donors": {"OH": 3}, "free_energy_kJ_per_mol": 0}, {"form": "[Sb(OH)₃(H₂O)]", "spin": "singlet", "shape": "seesaw", "donors": {"OH": 3, "H₂O": 1}, "free_energy_kJ_per_mol": 4}]}, "its_clusters_with_outer_waters": [{"hydrogen_bonds_given_to_the_outer_waters": 3, "hydrogen_bonds_taken_from_them": 4, "ωB97M-V_charge_on_them_e": -0.1, "B3LYP-D4_bonds_to_the_centre_Å": {"OH": [2.003, 2.014, 2.031]}, "ωB97M-V_chemical_potential_less_that_with_no_outer_waters_kJ_per_mol": 12.0}, {"hydrogen_bonds_given_to_the_outer_waters": 3, "hydrogen_bonds_taken_from_them": 4, "ωB97M-V_charge_on_them_e": -0.09, "B3LYP-D4_bonds_to_the_centre_Å": {"OH": [2.003, 2.004, 2.029]}, "ωB97M-V_chemical_potential_less_that_with_no_outer_waters_kJ_per_mol": 17.4}]}, {"species": "C₆H₆O₂", "spin": "singlet", "the_ligands'_movable_protons_are_on": {"phenolic O": 2}, "most_positive_proton": {"on": "O", "ωB97M-V_charge_e": 0.426, "B3LYP-D4_bond_length_Å": 0.97}, "ωB97M-V_most_negative_donor's_charge_e": -0.57, "ωB97M-V_levels_eV": {"highest filled": -8.312, "lowest empty": 1.026}, "ωB97M-V_dipole_D": 3.54, "ωB97M-V_SMD_solvation_energy_kJ_per_mol": -33.1, "CCSD_T1_diagnostic": 0.0114, "B3LYP-D4_zero_point_energy_kJ_per_mol": 284.4, "symmetry_number": 1, "searched": {"relaxations by the learned potential": 132, "constitutions ranked by DFT": 1, "forms that DFT began to relax": 2}, "its_clusters_with_outer_waters": [{"hydrogen_bonds_given_to_the_outer_waters": 2, "hydrogen_bonds_taken_from_them": 3, "ωB97M-V_charge_on_them_e": 0.05, "ωB97M-V_chemical_potential_less_that_with_no_outer_waters_kJ_per_mol": 5.6}, {"hydrogen_bonds_given_to_the_outer_waters": 2, "hydrogen_bonds_taken_from_them": 3, "ωB97M-V_charge_on_them_e": 0.03, "ωB97M-V_chemical_potential_less_that_with_no_outer_waters_kJ_per_mol": 10.7}, {"hydrogen_bonds_given_to_the_outer_waters": 2, "hydrogen_bonds_taken_from_them": 3, "ωB97M-V_charge_on_them_e": 0.04, "ωB97M-V_chemical_potential_less_that_with_no_outer_waters_kJ_per_mol": 4.7}]}, {"species": "[Sb(C₆H₄O₂)(OH)(H₂O)]", "spin": "singlet", "coordination_number": 4, "shape": "seesaw", "opposite_each_other": ["H₂O and phenolic O of C₆H₄O₂"], "bonds_to_the_centre": [{"donor": "phenolic O of C₆H₄O₂", "B3LYP-D4_lengths_Å": [2.059, 2.083], "ωB97M-V_bond_orders": [0.61, 0.57]}, {"donor": "OH", "B3LYP-D4_lengths_Å": [2.018], "ωB97M-V_bond_orders": [0.7]}, {"donor": "H₂O", "B3LYP-D4_lengths_Å": [2.557], "ωB97M-V_bond_orders": [0.18]}], "ωB97M-V_charges_e": {"Sb": 1.63, "C₆H₄O₂": -1.2, "OH": -0.54, "H₂O": 0.11}, "most_positive_proton": {"on": "O", "ωB97M-V_charge_e": 0.428, "B3LYP-D4_bond_length_Å": 0.972}, "ωB97M-V_levels_eV": {"highest filled": -7.922, "lowest empty": 0.841}, "ωB97M-V_dipole_D": 9.84, "ωB97M-V_SMD_solvation_energy_kJ_per_mol": -108.4, "CCSD_T1_diagnostic": 0.0148, "B3LYP-D4_zero_point_energy_kJ_per_mol": 324.4, "symmetry_number": 0.5, "searched": {"relaxations by the learned potential": 176, "constitutions ranked by DFT": 14, "forms that DFT began to relax": 9}, "other_forms": [{"form": "[Sb(C₆H₄O₂)(OH)(H₂O)₂]", "spin": "singlet", "shape": "square pyramidal", "donors": {"phenolic O of C₆H₄O₂": 2, "H₂O": 2, "OH": 1}, "free_energy_above_it_with_no_outer_waters_kJ_per_mol": {"ωB97M-V": 9.1, "PBE0-D3(BJ)": 9.5, "r²SCAN-D4": 7.5, "LC-ωPBE-D3(BJ)": 11.5}}, {"form": "[Sb(C₆H₄O₂)(OH)]", "spin": "singlet", "shape": "trigonal pyramidal", "donors": {"phenolic O of C₆H₄O₂": 2, "OH": 1}, "free_energy_above_it_with_no_outer_waters_kJ_per_mol": {"ωB97M-V": -4.5, "PBE0-D3(BJ)": -4.2, "r²SCAN-D4": -0.7, "LC-ωPBE-D3(BJ)": -6.7}}], "B3LYP-D4_harmonic_wavenumbers_cm⁻¹": "61 83 89 129 154 171 199 208 247 272 276 327 410 467 477 519 548 552 576 623 638 758 761 808 868 873 874 951 994 1040 1108 1145 1204 1273 1282 1365 1479 1507 1572 1628 1636 3175 3184 3191 3198 3741 3768 3821", "B3LYP-D4_atoms_Å": "Sb 0.000 0.000 0.000; O -0.080 -1.213 -1.692; C 0.238 -0.549 -2.830; C 0.177 -1.131 -4.099; C 0.538 -0.378 -5.226; C 0.956 0.949 -5.085; C 1.018 1.541 -3.815; C 0.660 0.796 -2.691; O 0.699 1.306 -1.430; H -0.150 -2.169 -4.194; H 0.490 -0.836 -6.217; H 1.237 1.533 -5.966; H 1.342 2.577 -3.689; O -1.938 0.447 -0.341; O -0.072 2.240 1.231; H -2.342 0.864 0.439; H -0.138 2.983 0.607; H 0.757 2.392 1.715", "forms_compared_with_outer_waters": {"about": "Each is from its own search, and as DFT left it. Their free energies are by ωB97M-V and the learned potential's vibrations, and are unsure by about 10 kJ/mol. ", "forms": [{"form": "[Sb(C₆H₄O₂)(OH)(H₂O)]", "spin": "singlet", "shape": "seesaw", "donors": {"phenolic O of C₆H₄O₂": 2, "OH": 1, "H₂O": 1}, "free_energy_kJ_per_mol": 0}, {"form": "[Sb(C₆H₄O₂)(OH)(H₂O)₂]", "spin": "singlet", "shape": "square pyramidal", "donors": {"phenolic O of C₆H₄O₂": 2, "H₂O": 2, "OH": 1}, "free_energy_kJ_per_mol": 5}]}, "its_clusters_with_outer_waters": [{"hydrogen_bonds_given_to_the_outer_waters": 3, "hydrogen_bonds_taken_from_them": 5, "ωB97M-V_charge_on_them_e": -0.08, "B3LYP-D4_bonds_to_the_centre_Å": {"phenolic O of C₆H₄O₂": [2.06, 2.122], "OH": [2.022], "H₂O": [2.423]}, "ωB97M-V_chemical_potential_less_that_with_no_outer_waters_kJ_per_mol": 3.5}], "the_first_cluster's_B3LYP-D4_atoms_Å": "Sb 0.000 0.000 0.000; O -0.156 -1.265 -1.697; C -0.510 -0.590 -2.817; C -0.874 -1.213 -4.014; C -1.226 -0.430 -5.123; C -1.218 0.966 -5.036; C -0.857 1.598 -3.837; C -0.502 0.821 -2.734; O -0.148 1.364 -1.536; H -0.875 -2.303 -4.072; H -1.508 -0.919 -6.059; H -1.496 1.573 -5.901; H -0.849 2.686 -3.751; O -2.002 -0.228 0.161; O -0.483 1.988 1.299; H -2.328 0.017 1.063; H -0.972 2.710 0.827; H 0.356 2.388 1.668; O -3.389 1.809 -1.084; H -2.824 1.084 -0.723; H -3.997 1.349 -1.711; O -1.960 3.884 -0.031; H -2.524 4.447 0.521; H -2.570 3.273 -0.507; O 0.434 4.050 -1.459; H -0.391 4.273 -0.981; H 0.355 3.072 -1.539; O -5.759 -2.357 0.312; H -4.933 -2.260 -0.229; H -5.450 -2.515 1.217; O -6.730 0.198 -0.190; H -6.190 0.813 0.353; H -6.437 -0.703 0.084; O 1.785 3.024 2.275; H 2.138 3.581 1.532; H 2.441 2.322 2.402; O -2.788 0.850 2.589; H -3.557 1.327 2.201; H -2.015 1.418 2.403; O 2.509 4.605 0.193; H 1.775 4.406 -0.448; H 3.325 4.360 -0.270; O -5.103 0.156 -2.482; H -4.564 -0.630 -2.248; H -5.769 0.196 -1.756; O -3.590 -1.889 -1.268; H -2.984 -2.633 -1.484; H -3.016 -1.276 -0.743; O -1.469 -3.670 -1.641; H -0.904 -2.859 -1.606; H -1.298 -4.134 -0.808; O -4.932 1.944 1.159; H -5.246 2.842 1.344; H -4.396 2.013 0.326"}], "run_times": ["a search by a learned potential (OrbMol-v2, with a cheap continuum), with single points by B3LYP-D4 in C-PCM water in PySCF, 3 runs (3 to 14 atoms): 18 to 140 s each on 8 vCPUs (AMD EPYC).", "relaxation of the likeliest forms by B3LYP-D4 in C-PCM water, in PySCF, 4 runs (3 to 14 atoms): 17 to 179 s each on 4 vCPUs (AMD EPYC, Intel Xeon).", "a search by a learned potential (OrbMol-v2, with a cheap continuum), with single points and forces by B3LYP-D4 in C-PCM water in PySCF, 2 runs (13 to 24 atoms): 109 to 695 s each on 8 vCPUs (AMD EPYC).", "vibrations by B3LYP-D4 in C-PCM water, in PySCF, 4 runs (3 to 14 atoms): 5 to 352 s each on 4 vCPUs (AMD EPYC).", "def2-TZVPD single points in PySCF, in four functionals in SMD water, and in ωB97M-V also in C-PCM and a vacuum, 11 runs (3 to 21 atoms): 11 to 876 s each on 4 vCPUs (AMD EPYC, Intel Xeon).", "a search for forms with more bound waters by a learned potential (OrbMol-v2, with a cheap continuum), with single points by B3LYP-D4 in C-PCM water in PySCF (13 atoms): 38 s on 8 vCPUs (AMD EPYC).", "a search of outer waters by a learned potential (OrbMol-v2, with a cheap continuum), 9 runs (43 to 57 atoms): 504 to 1,696 s each on 32 vCPUs (AMD EPYC).", "relaxation with outer waters by B3LYP-D4 in C-PCM water, in PySCF, 9 runs (43 to 57 atoms): 337 to 780 s each on 16 vCPUs (AMD EPYC, Intel Xeon).", "def2-TZVPD single points in PySCF, in three functionals in SMD water, 7 runs (43 to 50 atoms): 534 to 996 s each on 16 vCPUs (AMD EPYC, Intel Xeon).", "vibrations with outer waters by B3LYP-D4 in C-PCM water, in PySCF, 10 runs (43 to 54 atoms): 1,084 to 2,774 s each on 32 vCPUs (AMD EPYC, Intel Xeon).", "relaxation of the likeliest forms by B3LYP-D4 in C-PCM water, in PySCF (21 atoms): 698 s on 8 vCPUs (AMD EPYC).", "vibrations by B3LYP-D4 in C-PCM water, in PySCF, 3 runs (15 to 21 atoms): 151 to 451 s each on 16 vCPUs (Intel Xeon).", "def2-TZVPD single points in PySCF, in three functionals in SMD water, 2 runs (54 to 57 atoms): 847 to 977 s each on 32 vCPUs (AMD EPYC)."]}